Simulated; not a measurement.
{"formula": "Pd15PtCu4", "space_group": "P4/mmm", "property": "plasma frequency and Fermi velocity", "method": {"name": "r²SCAN", "program": "The DFT code and BoltzTraP2 26.3.1", "known_error": "In our tests on 28 metals, its plasma frequencies missed the measured ones by 13% in the median and were mostly too high, most of all in the magnets Fe and FeSn, at 1.7 and 2.6 times the measured."}, "notes": ["The sums over the Fermi surface are at 300 K, without spin–orbit coupling. The plasma frequency is Drude's, unscreened. All electrons are taken to have one mean free path λ, which isn't calculated. Correlations that make electrons heavier are left out.", "These are the figures of the magnetic order that is given, and can change much with that order.", "The remaining notes are on the crystal's structure and ground state.", "The magnetic orders were compared without spin–orbit coupling, which is strong on Pt, and can change which is lowest."], "caution": "Some of these results are doubtful; see the notes after them.", "values": {"plasma_frequency_eV": 5.19, "rms_fermi_velocity_1e5_m_per_s": 3.64, "resistivity_times_mean_free_path_1e-16_ohm_m2": 8.62, "lowest_plasma_frequency_eV": 4.8, "highest_plasma_frequency_eV": 5.37, "resistivity_times_mean_free_path_along_best_axis_1e-16_ohm_m2": 7.99, "resistivity_times_mean_free_path_along_worst_axis_1e-16_ohm_m2": 10.2, "spin_polarisation_of_current_percent": 21}, "structure": {"cell": {"a": 3.86, "c": 19.223}, "sites": [["Pd", "1a", 0, 0, 0], ["Pd", "2e", 0, 0.5, 0.5], ["Pd", "2g", 0, 0, 0.2036], ["Pd", "2g", 0, 0, 0.4011], ["Pd", "4i", 0, 0.5, 0.1041], ["Pd", "4i", 0, 0.5, 0.3022], ["Pt", "1c", 0.5, 0.5, 0], ["Cu", "2h", 0.5, 0.5, 0.2031], ["Cu", "2h", 0.5, 0.5, 0.4011]], "relaxed_in": "r²SCAN", "starting_structure": "a calculated one from the Alexandria database"}, "ground_state": {"method": "r²SCAN", "program": "dft", "energy_above_hull_meV_per_atom": 8, "magnetic_order": "ferromagnetic", "kind_of_order_is_decided_in_this_method": false}, "notes_on_the_results": {"notes": ["The plasma frequency is 5.37 eV in the ab plane and 4.80 along c, with a root mean square of 5.19.", "The resistivity times λ is 7.99 × 10⁻¹⁶ Ω m² in the ab plane and 10.2 along c, with a harmonic mean of 8.62.", "The mean plasma frequency is 4.04 eV for the majority spin and 3.26 eV for the minority spin, which add in squares. In these sums the two spins have 0.45 and 0.66 states per eV and atom, with root-mean-square velocities of 4.44 and 2.97 × 10⁵ m/s. With one relaxation time, the current's spin polarisation is 21%, in favour of the majority spin.", "A check of the slopes at some points suggests that the interpolation makes the plasma frequency about 5% too low.", "The remaining notes are on the crystal's structure and ground state.", "The magnetic order is undecided, since the lowest states are too close to rank with confidence. DFT often gives a metal weak moments that the real one lacks, so this one's may not be real.", "Spin–orbit coupling takes the ground state's largest spin moment from 0.34 to 0.07 μB."]}, "run_times": {"this_property": ["r²SCAN single point with band energies, 82 runs (20 atoms, 784 k-points, spin-polarised): from 58 s (bands at 204 k-points) to 4.7 min (bands at 203 k-points) on 16 vCPUs, summing to 3.7 h.", "BoltzTraP2, band interpolation and Boltzmann transport, 5 runs (20 atoms, 38 bands): from 13 s (44 irreducible k-points) to 54 s (1,224 irreducible k-points) on 4 vCPUs (AMD EPYC), summing to 2.6 min.", "BoltzTraP2, band interpolation and Boltzmann transport, 2 runs (20 atoms, 38 bands): 1.9 min (3,250 irreducible k-points) and 6.2 min (8,575 irreducible k-points) on 32 vCPUs (Intel Xeon).", "Together these used 63 vCPU-hours."]}}